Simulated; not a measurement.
{"property": "adsorption energy", "adsorbate": "Cl", "adsorbate_name": "chlorine atom", "adsorbate_formula": "Cl", "surface": "bare Re(0001)", "series": ["Adsorption of single atoms on bare Re(0001), changing the element", "Adsorption of Cl on the close-packed faces of bare metals, changing the metal"], "definition": "The energy of the slab with one adsorbate, less those of the relaxed clean slab and the free adsorbate, so that a negative one means binding. It has no zero-point, thermal or spin–orbit term.", "method": "Plane-wave PAW DFT, with a dipole correction and Gaussian smearing of 0.2 eV, extrapolated to none. r²SCAN+rVV10 relaxed the slabs at a cutoff of 570 eV with a shifted 2×2 mesh, and their energies are single points with a Γ-centred 3×3 mesh. rev-vdW-DF2, vdW-DF2 and RPBE each relaxed the lowest structure and its references again, with no search of its own (so a looser form may be lower in it) and with the slab scaled to its own lattice, at 510 eV (570 for vdW-DF2). The free adsorbate is in a box, at Γ with 0.01 eV of smearing. The DFT code's cutoffs are the middle of a smooth edge, and its single points have its search for lower electronic states. The slab's runs have no spin, and that with the adsorbate was tested for a magnetic state.", "slab": "The slab was cut from the bulk crystal, with 4 atomic layers. The lowest 2 are held at the bulk's places. Its cell has 64 Re, and one adsorbate on one side, which is 0.95 per nm².", "search": "DFT took a few steps in 3 trials, and went on to relax 3. The search didn't look for reactions with the surface or for sites beneath it, which may lie lower. Starts were put in contact, so a barrier may lie between the gas and a structure here.", "known_errors": "Against 21 measured energies of atoms, CH₃, CO and NO on late transition metals, most at a higher coverage than ours, r²SCAN+rVV10 failed our check. It missed them by 0.55 eV on average (23% of their mean), always binding too strongly, and changes between like cases by 0.14 eV (38%). The other methods' errors in the energies were 20% in rev-vdW-DF2, 8% in vdW-DF2 and 8% in RPBE. For CO and NO alone r²SCAN+rVV10's error was 51%, and it put CO on another site on 4 of 5 metals where it is measured on top. None of those adsorbates had Cl. Against the RPA on its own structures, on Cu, Ru, Mo and TiN, r²SCAN+rVV10 bound molecules more strongly by 0.42 eV on average (44%, in 38 cases), and atoms and radicals by 0.45 eV (12%, in 17). rev-vdW-DF2 did so by 21% and 13%. In 70 random cases, two searches that were at least as thorough as this one differed by over 0.05 eV in five (by up to 1.2 eV, or about 50%), and in a sixth only one of them found a minimum with the molecule whole. So a lower structure is missed in a few per cent or more. In 25 cases, 1.3 to 2 times the area moved the energy by 0.02 eV on average (1%), and 0.19 at most. On ten metallic faces two more held layers moved CO's and O's energies by 0.06 eV on average (2%), and by 0.13 at most.", "adsorption_energy_eV": {"r²SCAN+rVV10": -4.13, "rev-vdW-DF2": -3.97, "vdW-DF2": -3.29, "RPBE": -3.39}, "the_same_from_half_of_Cl2_eV": {"r²SCAN+rVV10": -2.82, "rev-vdW-DF2": -2.55, "vdW-DF2": -2.16, "RPBE": -2.1}, "in_r²SCAN+rVV10": {"geometry": {"about": "A bond here is a distance within 0.4 Å of the sum of two covalent radii, or 0.3 Å with H.", "binding": "It is bonded to 3 Re of the surface, in a hollow with an atom of the next layer beneath it.", "bonds_to_the_surface": {"adsorbate Cl to surface Re": {"ang": [2.5, 2.5, 2.51], "bond_index_ICOBI": [0.3, 0.3, 0.29]}}, "height_of_its_lowest_Cl_over_the_outermost_Re_ang": 1.92, "largest_move_in_the_slab_but_for_H_ang": {"Re": 0.07}, "shortest_distance_to_its_periodic_images_ang": 11.01}, "parts_of_the_energy_eV": {"straining_the_slab": 0.14, "joining_the_two_in_those_shapes": -4.27}, "rVV10's_term_within_the_whole_eV": -0.21, "bader_charges_e": {"net_on_the_adsorbate's_atoms": -0.55, "at_its_closest_bonds_before_and_after": {"surface Re": [-0.08, 0.07]}}, "work_function_clean_and_covered_eV": [5.11, 4.99], "d_band_centre_of_the_clean_site_from_the_fermi_level_eV": {"Re": -0.39}, "moments_muB": {"free_adsorbate": 1.0, "clean_slab": 0.0, "slab_with_the_adsorbate": 0.0, "of_which_on_the_adsorbate_by_hirshfeld": 0.0}, "vibrations": {"about": "Harmonic and unscaled. The slab is fixed but for atoms bonded to the adsorbate (unless 6.5 or more times as heavy as their partner), so some modes are partly the slab's. The zero-point change is with all of it fixed. The adsorbed list has only modes with over 12% of their kinetic energy on the adsorbate. Modes against the surface are rough, and those under 100 cm⁻¹ aren't listed.", "adsorbed_per_cm": [266], "change_of_zero_point_energy_on_adsorption_eV": 0.03}, "other_relaxed_structures": [{"binding": "It is bonded to 3 Re of the surface, in a hollow with no atom of the next layer beneath it.", "closest_bonds": ["adsorbate Cl to surface Re, 2.52 Å", "adsorbate Cl to surface Re, 2.53 Å"], "energy_from_the_same_zero_eV": -4.02}], "structure": {"about": "In Å, from the slab's nearest atom, with z along the outward normal.", "cell_ang": [[11.006, 0.0, 0.0], [-5.503, 9.532, 0.0], [0.0, 0.0, 24.0]], "adsorbate": ["Cl 1.42 0.83 1.89"], "nearest_atoms_of_the_slab": ["Re 0.00 0.00 0.00", "Re 1.43 2.47 0.00", "Re 2.86 0.00 0.00", "Re -1.35 2.43 -0.05", "Re 1.43 -2.38 -0.05", "Re 4.20 2.43 -0.05", "Re 1.42 0.83 -2.08", "Re -2.70 0.03 -0.05", "Re 0.05 4.79 -0.05", "Re -1.33 -2.35 -0.05"]}}, "as_the_other_functionals_relaxed_it": {"rev-vdW-DF2": {"lattice_longer_by_percent": 0.5, "bond_from_its_Cl_to_Re_ang": 2.51}, "vdW-DF2": {"lattice_longer_by_percent": 3.0, "bond_from_its_Cl_to_Re_ang": 2.63}, "RPBE": {"lattice_longer_by_percent": 1.2, "bond_from_its_Cl_to_Re_ang": 2.55}}, "orbital_levels_from_the_vacuum_eV": {"about": "An empty level within 1.2 eV of the vacuum is left out.", "r²SCAN+rVV10": {"free_adsorbate": {"highest_filled": -8.41, "lowest_empty": -7.13}}}, "runs_below": "They are those on the slab with its adsorbate, and any that ran out of memory. The references' had like inputs, and are left out with their warnings. The first steps were stopped after six on purpose, which the DFT code can call a failure.", "run_times": ["relaxations with a learned potential, and not DFT (65 atoms): 5 s on one shared H100.", "search for poses with the learned potential PET-MAD-S 1.6.0 and D3 (65 atoms): 179 s on 16 vCPUs (Intel Xeon).", "r²SCAN+rVV10 first steps from several poses in the DFT code (65 atoms): 578 s on 8 vCPUs (Intel Xeon).", "r²SCAN+rVV10 relaxation (65 atoms): 102 s on 8 vCPUs (AMD EPYC).", "r²SCAN+rVV10 forces at displaced structures, for vibrations, in the DFT code (65 atoms): 751 s on 8 vCPUs (AMD EPYC).", "r²SCAN+rVV10 single point (65 atoms): 1,957 s on 16 vCPUs (Intel Xeon).", "r²SCAN+rVV10 single point (65 atoms): 357 s on 8 vCPUs (AMD EPYC).", "rev-vdW-DF2 relaxation (65 atoms): 137 s on 8 vCPUs (Intel Xeon).", "rev-vdW-DF2 single point (65 atoms): 76 s on 8 vCPUs (AMD EPYC).", "vdW-DF2 relaxation (65 atoms): 120 s on 8 vCPUs (AMD EPYC).", "vdW-DF2 single point (65 atoms): 93 s on 8 vCPUs (AMD EPYC).", "RPBE relaxation (65 atoms): 66 s on 8 vCPUs (AMD EPYC).", "RPBE single point (65 atoms): 70 s on 8 vCPUs (AMD EPYC)."]}